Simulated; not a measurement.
{"formula": "Ba4In2P", "space_group": "I4/mmm", "property": "relaxed structure and formation energy", "method": {"name": "r²SCAN", "program": "dft", "known_error": "On alloys and other crystals with few anions or none in our tests, it missed measured formation enthalpies by 0.05 eV per atom and volumes by 1.5% on average. Its competing phases and elements may have used any of our builds. Put on one zero, their energies agreed within 0.13 meV per atom in nine of ten, but about one magnetic run in fifty ended in another state."}, "notes": ["A learned potential took the relaxation's first steps, and DFT finished it. No distortion of lower symmetry was looked for, except any that an order of spins or orbitals brings, so the crystal may be unstable against one.", "The hull is built from a list of measured and predicted phases of these elements, in the same method. Most of those were relaxed by a learned potential and then loosely by DFT, which in a few left the potential's cell as it was.", "The states at the Fermi level are averaged over about 0.1 eV.", "Our list of phases has no other structure of this formula, so none was compared."], "caution": "Some of these results are doubtful; see the notes after them.", "structure": {"cell": {"a": 5.491, "c": 17.793}, "sites": [["Ba", "8g", 0, 0.5, 0.1109], ["In", "4e", 0, 0, 0.2577], ["P", "2a", 0, 0, 0]], "relaxed_in": "r²SCAN", "before_relaxation": {"source": "a calculated one from the Alexandria database", "space_group": "I4/mmm", "cell": {"a": 5.467, "c": 18.136}, "sites": [["Ba", "8g", 0, 0.5, 0.1109], ["In", "4e", 0, 0, 0.2549], ["P", "2a", 0, 0, 0]]}}, "values": {"formation_energy_eV_per_atom": -0.691, "energy_above_hull_meV_per_atom": 95, "cohesive_energy_eV_per_atom": 3.02, "band_gap_eV": 0.0, "states_at_fermi_level_per_eV_per_atom": 0.58, "unenhanced_sommerfeld_coefficient_mJ_per_K2_per_mol_of_atoms": 1.38, "density_g_per_cm3": 5.01, "volume_Å3_per_atom": 38.32, "magnetic_order": "ferromagnetic", "kind_of_order_is_decided_in_this_method": false, "net_moment_μB_per_formula_unit": 0.28, "dimensions_of_bonding": 3, "is_polar": false, "nearest_neighbours_Å": {"Ba–P": 3.38, "Ba–In": 3.61}, "neighbours": {"Ba": "2 P at 3.38 Å and 4 In (2 at 3.61 and 2 at 3.79 Å)", "In": "8 Ba (4 at 3.61 and 4 at 3.79 Å)", "P": "8 Ba at 3.38 Å [PBa₈ cube]"}, "shortest_distances_of_other_pairs_Å": {"Ba–Ba": 3.88, "In–In": 3.89}, "lowest_mixture_of_other_formulas": [{"formula": "BaIn", "space_group": "Cmcm", "share_of_atoms": 0.479, "formation_energy_eV_per_atom": -0.579, "structure_is_from": "the Materials Project"}, {"formula": "Ba3P2", "space_group": "I-42d", "share_of_atoms": 0.357, "formation_energy_eV_per_atom": -1.243, "structure_is_from": "the Materials Project"}, {"formula": "Ba28In11", "space_group": "Imm2", "share_of_atoms": 0.164, "formation_energy_eV_per_atom": -0.395, "structure_is_by_analogy": true}], "energy_above_that_mixture_meV_per_atom": 95}, "notes_on_the_results": {"notes": ["The formation energy is relative to bcc Ba, tetragonal In and black P (measured enthalpies usually start from red P or else from white P, which lies higher).", "The magnetic order is undecided, since the lowest states are too close to rank with confidence. DFT often gives a metal weak moments that the real one lacks, so this one's may not be real."]}, "run_times": {"relaxation_and_ground_state": ["The learned potential PET-MAD, first guess at the structure, which DFT may not use (7 atoms): 12 s on 4 vCPUs (AMD EPYC).", "r²SCAN single point, 8 runs: from 4 s (7 atoms, 147 k-points, light settings) to 53 s (7 atoms, 147 k-points, spin-polarised, light settings) on 4 vCPUs, summing to 3.1 min.", "r²SCAN single point (14 atoms, 64 k-points, spin-polarised, light settings): 7 s on 16 vCPUs (AMD EPYC).", "r²SCAN relaxation, 3 runs (7 atoms): from 9 s (392 k-points, 4 steps) to 17 s (147 k-points, spin-polarised, 6 steps) on 16 vCPUs, summing to 39 s.", "r²SCAN relaxation (7 atoms, 147 k-points, 6 steps): 16 s on 4 vCPUs (Intel Xeon).", "r²SCAN single point with band energies (7 atoms, 392 k-points, bands at 87 k-points, spin-polarised): 19 s on 16 vCPUs (Intel Xeon).", "Together these used 32 vCPU-minutes."]}}